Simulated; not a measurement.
{"formula": "Hf2MnGa2", "space_group": "C2/m", "property": "magnetocrystalline anisotropy and orbital moments", "method": {"name": "r²SCAN with spin–orbit coupling, in the projected form, by second variation, summed by tetrahedra", "program": "dft", "known_error": "On 20 ferromagnetic metals in our tests, given their measured structures and orders, it had the measured easy direction for 16 and the anisotropy constant within a factor of two for 10, but another order can reverse its sign. r²SCAN has no unique form for spins that can tilt. On 60 random magnets with small cells, in the DFT code but with smearing, older PAW data and coarser k-meshes, the spin–orbit part in its multicollinear form, which we trust less, differed from the projected form's by a median of 21%, and had the other sign for 6. In the projected form, second variation came within 10% of self-consistent runs for 56 of the 58 of those that had both."}, "notes": ["These values belong to the calculated collinear order, which may well not be the real one, and another order would have others.", "In the calculated order, spins are opposed in all of the Mn–Mn pairs at 3.21 Å and in none at 4.03 Å. The real crystal's pattern can be another.", "With so heavy an element, second variation can be a third off a self-consistent result.", "The anisotropy is for 0 K, and includes the dipolar energy. We haven't tested the orbital moments against measurements.", "An element's sites are numbered as they come in the structure.", "The remaining notes are on the crystal's structure and ground state.", "r²SCAN can give a metal moments that are too large, or that the real one lacks, and can choose the wrong order."], "structure": {"cell": {"a": 10.256, "b": 4.033, "c": 9.572, "beta": 117.06}, "sites": [["Hf", "4i", 0.0072, 0, 0.18], ["Hf", "4i", 0.1863, 0, 0.6059], ["Mn", "4i", 0.2804, 0, 0.1423], ["Ga", "4i", 0.3653, 0, 0.9313], ["Ga", "4i", 0.4723, 0, 0.6138]], "relaxed_in": "r²SCAN", "starting_structure": "a calculated one from the Alexandria database"}, "values": {"anisotropy_constant_MJ_per_m3": 0.54, "anisotropy_energy_meV_per_magnetic_atom": 0.3, "easy_axis": "[302]", "hard_axis": "[−0.21 0 1]", "direction_is_clear_of_the_k_point_error": true, "orbital_moments_μB": {"spins along [302]": {"Hf1": -0.003, "Hf2": -0.038, "Mn": -0.014, "Ga2": -0.001}, "spins along b": {"Hf1": -0.024, "Hf2": -0.025, "Mn": -0.015, "Ga2": -0.004}}}, "ground_state": {"method": "r²SCAN", "program": "dft", "energy_above_hull_meV_per_atom": 26, "magnetic_order": "antiferromagnetic"}, "notes_on_the_results": {"notes": ["Spin–orbit coupling is added to the collinear state by second variation. In r²SCAN the spin moments within atomic spheres are Hf1 ±0.09, Hf2 ±0.17, Mn ±3.35 μB.", "The easiest direction is [302]. Spins along b cost 0.295 meV per magnetic atom more, and along [−0.21 0 1], the hardest, 1.098. The barrier between the first two is K = 0.54 MJ/m³, to within about 0.03 from the k-points and how they are summed.", "In meV per magnetic atom, the energy along b less that along [302] is made of +0.305 from spin–orbit coupling in second variation with smearing, −0.002 from removing the smearing and −0.007 from the dipolar fields between the atoms (without a sample's shape). Half the change in each element's spin–orbit energy is Hf +0.410, Mn −0.047, Ga −0.066. That splits what two elements cause together equally between them, and would add up to the first part if second order were exact.", "Orbital moments are means over a site's atoms, projected on orthogonalised (Löwdin) atomic orbitals, in second variation, and positive where parallel to the atom's spin.", "The dipolar part is summed over the spin density of the run without spin–orbit coupling. It leaves out each atom's field on itself, taking an atom to be all the points that lie nearest to it. With touching spheres as the atoms, it would be −0.009 meV per magnetic atom, in place of −0.007.", "In its projected form, r²SCAN sees the spin density only along the direction that is being tested, so a tilt of the spins away from that direction has no exchange field.", "The finest k-mesh has 6,480 points. The directions' energies are summed on it by tetrahedra, which have no smearing but converge more slowly with the k-mesh. The density, the spin and orbital moments and the elements' shares have a Gaussian smearing of 0.1 eV. The PAW data and the cutoff, of 528 eV, are the defaults of the DFT code."]}, "run_times": {"this_property": ["r²SCAN single point (10 atoms, 240 k-points, spin-polarised): 48 s on 8 vCPUs (Intel Xeon).", "NumPy and SciPy, dipolar sum over the spin density: 4 s on 8 vCPUs (Intel Xeon).", "r²SCAN single point with force-theorem magnetic anisotropy, continued from the converged state, 2 runs (10 atoms, 240 k-points, spin-polarised): 9.3 min (1,920-point k-mesh for the non-self-consistent bands) and 23 min (6,480-point k-mesh for the non-self-consistent bands) on 8 vCPUs (Intel Xeon).", "Together these used 4.5 vCPU-hours."]}}